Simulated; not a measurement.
{"formula": "Ra2CuGe2O7", "space_group": "P-42_1m", "property": "Bader charges", "method": {"name": "r²SCAN+U (U = 3 eV on Cu), with Bader's analysis of the density", "program": "our DFT code", "known_error": "In our tests on over 100 crystals, our DFT code's and VASP's mean charges of an element differed by 0.01 e in the median, and by about 0.3 e at most, in perchlorates, where our DFT code's match a calculation with all the electrons."}, "notes": ["Sites are numbered by element in the order of the structure's list, and are given only where an element's atoms differ by 0.05 e or more.", "A Bader charge is not an oxidation state: in a salt it's usually smaller, and in an alloy it also counts how the atoms share the space.", "Our own script averages the atoms' charges, and gives any maximum of the density on a bond between two like atoms of a non-metal or metalloid to those atoms.", "The values leave out spin–orbit coupling.", "The remaining notes are on the crystal's structure and ground state.", "Nearly all the compounds of Ra from which the hull is built are copies of like elements' compounds, so a missing competing phase is likelier than usual.", "In our tests on ten oxides and oxychlorides of divalent Cu, the gap in r²SCAN with a U missed measured ones by 0.4 eV on average, and was from 1.0 too narrow to 0.4 too wide.", "r²SCAN+U can choose the wrong magnetic order, or give one to a crystal that really has none."], "structure": {"cell": {"a": 8.598, "c": 5.568}, "sites": [["Ra", "4e", 0.1669, 0.6669, 0.4923], ["Cu", "2a", 0, 0, 0], ["Ge", "4e", 0.3623, 0.8623, 0.0211], ["O", "2c", 0, 0.5, 0.8567], ["O", "4e", 0.3668, 0.8668, 0.7115], ["O", "8f", 0.0801, 0.1875, 0.8425]], "relaxed_in": "r²SCAN+U (U = 3 eV on Cu)", "starting_structure": "a guess, made by putting other elements into another crystal's structure, with its cell estimated from like compounds, by learned potentials and a fit to DFT's volumes"}, "values": {"mean_charges_e": {"Ra": 1.68, "Cu": 1.23, "Ge": 2.41, "O": -1.34}, "charges_of_unlike_sites_e": {"O1": -1.38, "O2": -1.37, "O3": -1.32}, "mean_basin_volumes_Å3": {"Ra": 29.0, "Cu": 12.5, "Ge": 8.4, "O": 16.6}}, "ground_state": {"method": "r²SCAN+U", "program": "our DFT code", "energy_above_hull_meV_per_atom": 21, "magnetic_order": "antiferromagnetic"}, "run_times": {"this_property": ["Our DFT code, r²SCAN+U single point with Bader charges (24 atoms, 90 k-points, spin-polarised): 2.1 min on 16 vCPUs (Intel Xeon)."]}}